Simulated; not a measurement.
{"material": "amorphous Ge₉Te₇₁S₂₀", "nominal_atomic_percent": {"Ge": 9.0, "S": 20.0, "Te": 71.0}, "how_its_cells_were_made": "A learned potential (a NEP) cooled 6 melts of about 100 atoms (starting temperature 1200 K) at 0.7 K/ps, under 0.3 GPa, and another, PET-MAD, annealed them. VASP, in r²SCAN+rVV10 without spin, then relaxed each glass's atoms and volume at 0 K. The melts were cooled under a load, which was chosen to bring six trial glasses near their measured densities. So fast a quench leaves more disorder than a real glass has, and the composition may really crystallise or unmix.", "caution": "Some of these results are doubtful; see the notes after them.", "cells": 6, "density": {"method": "The volume that VASP's r²SCAN+rVV10 gave after the learned potential's quench.", "known_error": "It was about 4% under the measured density in 32 chalcogenide glasses and films.", "g_per_cm3": 5.1}, "thermal_conductivity": {"method": "Calculated by the harmonic theory of Allen and Feldman, in r²SCAN+rVV10 without spin, by our plane-wave PAW DFT code. That relaxed each cell's atoms again at its volume, to 0.003 eV/Å, and found its force constants by perturbation theory, at 300 eV and Γ. They were interpolated to 4×4×4 wavevectors, with the long-ranged forces of the Born charges. Those forces are left out in cells 1, 2, 3, 4 and 6, where the filled and empty levels at that k-point, which may be a defect's, lie within 0.5 eV, and the levels there are smeared by 0.05 eV. A mode's diffusivity sums its couplings to the others by the heat flux, and we gave that sum's delta function a Gaussian's standard deviation of 0.3 to 0.31 meV, which is four spacings of the lower half of the modes. The modes have Bose–Einstein statistics, and the structure is frozen at every temperature. Anharmonicity, the long free paths of sound waves, any electrons' heat and a film's interfaces are left out.", "known_error": "It usually reads low, and it failed its check on changes. For about 35 chalcogenide glasses and films at room temperature, it gave a median of about 0.75 of the measured value, and 0.6 to 1.15 for eight in ten. Most bulk selenides read about 0.7, as did Ge₂Sb₂Te₅, the best-measured film, while one laboratory's films and two Te-rich glasses mostly read high. It followed the changes among bulk Ge–Ga–Se glasses, but among like tellurides it did worse than assuming none. Other temperatures are unchecked, and many such glasses soften or crystallise below 600 K.", "numerical_tests": "In tests on about ten chalcogenide cells, another k-point moved the value at 300 K by up to 4%, and the recommended 500 eV by about 1% at most. Leaving out the Born charges' forces lowered it by 2 to 6%. VASP's force constants, with our own sum, gave 7% more in one cell. Twice the atoms moved GeSe₂'s by −1 ± 3%.", "cautions": ["Some of these results are doubtful; see the notes after them."], "at_300_k_w_per_m_k": 0.14, "its_standard_error_over_the_cells": 0.003, "by_cell_at_300_k_w_per_m_k": {"1": 0.137, "2": 0.141, "3": 0.139, "4": 0.155, "5": 0.13, "6": 0.138}, "thermal_diffusivity_at_300_k_mm2_per_s": 0.119, "by_temperature_w_per_m_k": {"100 K": 0.131, "150 K": 0.136, "200 K": 0.139, "250 K": 0.14, "300 K": 0.14, "400 K": 0.141, "500 K": 0.141, "600 K": 0.141}, "notes_on_the_results": {"cautions": ["In cells 1, 3 and 4, some interpolated modes away from Γ are imaginary, and are left out.", "In cell 4, halving or doubling the Gaussian changes the value at 300 K by 19%.", "In cell 4, halving or doubling the Gaussian changes the value at 100 K by 20%."]}}, "minimum_thermal_conductivity": {"method": "Cahill and Pohl's formula, for comparison, with the speeds of sound from Voigt's averages of VASP's r²SCAN+rVV10 elastic constants. For those a learned potential proposed how the ions follow a strain.", "known_error": "It reads high. For about 35 chalcogenides, the value at 300 K was a median 1.3 times the measured one, and 1.1 to 2.1 for eight in ten. Such cells' Young's moduli average about 14% under the measured ones, so the speeds are probably a little low.", "longitudinal_and_transverse_speeds_km_per_s": [2.23, 1.23], "at_300_k_w_per_m_k": 0.25, "at_high_temperature_w_per_m_k": 0.25}, "thermodynamics": {"method": "Our harmonic sums over the same r²SCAN+rVV10 modes of our DFT code, at constant volume.", "known_error": "They weren't checked against measurements. They leave out anharmonicity, expansion, the glass transition and the configurational entropy.", "heat_capacity_j_per_g_k": {"100 K": 0.183, "150 K": 0.207, "200 K": 0.219, "250 K": 0.226, "300 K": 0.23, "400 K": 0.234, "500 K": 0.237, "600 K": 0.238}, "vibrational_entropy_at_300_k_j_per_k_and_mole_of_atoms": 46.1, "zero_point_energy_mev_per_atom": 23.2}, "vibrations": {"method": "Our sums over the same harmonic r²SCAN+rVV10 modes and Allen–Feldman diffusivities of our DFT code, with the cells pooled. A participation ratio is 1 where all atoms share a mode's energy equally.", "known_error": "They weren't checked against measurements. In four cells of various glasses, VASP's wavenumbers agreed within about 5 cm⁻¹ (root mean square). So small a cell describes the lowest band poorly, and overstates a localised mode's participation ratio.", "columns": ["per cent of the modes", "their mean diffusivity in mm²/s", "per cent of the conductivity at 300 K", "their mean participation ratio at Γ", "per cent of the infrared intensity at Γ, by the Born charges of cell 5"], "by_wavenumber_per_cm": {"0 to 50": [22.8, 0.273, 54.6, 0.42, 6.3], "50 to 100": [30.1, 0.126, 32.8, 0.36, 17.2], "100 to 150": [18.9, 0.053, 8.5, 0.21, 20.5], "150 to 200": [13.6, 0.027, 3.1, 0.16, 6.9], "200 to 250": [2.5, 0.009, 0.2, 0.05, 5.5], "250 to 300": [0.9, 0.002, 0.0, 0.02, 2.7], "300 to 350": [3.9, 0.008, 0.2, 0.06, 12.3], "350 to 400": [5.4, 0.012, 0.4, 0.08, 23.8], "400 to 450": [1.8, 0.005, 0.1, 0.06, 4.9], "450 to 500": [0.1, 0.0, 0.0, 0.02, 0.0]}}, "notes_on_the_results": {"caution": ["Some or all of this glass's cells have partly unmixed, into domains about as wide as a cell. So the values can depend on the cell's size, and needn't be a uniform glass's. "]}, "run_times": ["r²SCAN+rVV10 relaxation, perturbation theory and Allen–Feldman sums in our DFT code, 5 runs (100 atoms): 930 to 2,913 s each on 16 vCPUs (AMD EPYC).", "r²SCAN+rVV10 relaxation, perturbation theory with a field and Allen–Feldman sums in our DFT code (100 atoms): 2,876 s on 16 vCPUs (AMD EPYC)."]}